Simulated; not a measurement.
{"formula": "RbC8", "space_group": "Fddd", "property": "sound speeds, the Debye temperature, and rough estimates of the thermal conductivity", "method": {"name": "Christoffel's equation for sound, starting from the crystal as relaxed in vdW-DF3-opt2", "program": "VASP 6.6.1", "run_in": "vdW-DF3-opt2", "by_quantity": ["Debye temperature, longitudinal speed of sound, transverse speed of sound: vdW-DF3-opt2, from the elastic constants"], "in_general": "The elastic constants, from strained cells in the ground state's own method, give the speeds and the Debye temperature. Cahill's model gives the conductivity of a glass, and Slack's formula a rough one for the crystal, with no scattering calculated and the anharmonicity guessed from Poisson's ratio. In our test on 51 measured crystals, with r²SCAN's elastic constants, Slack's was typically off by a factor of 2.6, either way. The ground state's own program gives the stresses. Our own scripts fit the elastic constants to them, and apply the published formulas."}, "structure": {"origin_choice": 2, "cell": {"a": 4.959, "b": 8.59, "c": 22.398}, "sites": [["Rb", "8a", 0.125, 0.125, 0.125], ["C", "32h", 0.1251, 0.2917, 0], ["C", "32h", 0.125, 0.2917, 0.5013]], "relaxed_in": "vdW-DF3-opt2", "starting_structure": "a calculated one from the Alexandria database"}, "values": {"longitudinal_sound_speed_of_a_polycrystal_in_km/s": 8.82, "shear_sound_speed_of_a_polycrystal_in_km/s": 5.29, "Debye_mean_of_the_sound_speeds_in_km/s": 2.79, "highest_sound_speed_in_any_direction_in_km/s": 15.52, "lowest_sound_speed_in_any_direction_in_km/s": 1.3, "acoustic_impedance_of_a_polycrystal_in_MRayl": 22.3, "Debye_temperature_from_the_elastic_constants_in_K": 351, "least_lattice_thermal_conductivity_at_300_K_by_Cahill's_model_in_W/(m_K)": 1.4, "lattice_thermal_conductivity_at_300_K_by_Slack's_formula_in_W/(m_K)": null}, "notes_on_the_results": {"notes": ["Sound, from the elastic constants by VASP's vdW-DF3-opt2: in a polycrystal 8.82 km/s lengthwise and 5.29 in shear, from a bulk modulus of 102 GPa, a shear modulus of 70.8 GPa and a density of 2.53 g/cm³. Its acoustic impedance is 22.3 MRayl.", "The three waves' speeds in km/s are 15.52, 10.12 and 1.30 along a; 15.52, 10.12 and 1.42 along b; 4.23, 1.42 and 1.30 along c. Over all directions they range from 1.30 to 15.52.", "Debye temperature: 351 K, from a mean speed of 2.79 km/s, which is over the single crystal's directions and weights the slowest waves most.", "Cahill's model gives 1.40 W/(m K) at 300 K for the conductivity that its lattice would have as a glass, which is roughly the least that it could have.", "In vdW-DF3-opt2 it is a metal, whose electrons carry and scatter heat, so Slack's estimate is left out."]}, "run_times": {"this_calculation": ["The learned potential PET-OMat, finite-difference Hessian to precondition DFT's relaxation, 6 runs (18 atoms): 10 to 11 s each on 4 vCPUs (AMD EPYC), summing to 63 s.", "VASP, vdW-DF3-opt2 relaxation in a fixed cell for the elastic constants, 6 runs (18 atoms, 12×12×12 k-mesh): from 39 min (3 steps) to 82 min (5 steps) on 32 vCPUs, summing to 5.7 h.", "Together these used 182 vCPU-hours."]}}